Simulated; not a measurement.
{"formula": "Na2AgInBr6", "space_group": "R3", "property": "electric field gradients and quadrupole couplings", "method": {"name": "r²SCAN+rVV10", "program": "dft", "known_error": "In our tests on 74 crystals, 83 quadrupole couplings of various elements lay typically 10% from the measured ones, and within 25% four times in five, though small ones can be far off."}, "notes": ["The gradients are for atoms at rest. Vzz is the tensor's principal value of largest size. A coupling is the size of eQVzz/h, for the isotope's tabulated quadrupole moment Q (Stone, IAEA, INDC(NDS)-0833, 2021). A site's number counts its element's sites in the structure's order.", "Spin–orbit coupling is left out, which can move the gradients at and beside In. In our tests it moved some heavy elements' by next to nothing, and Bi's in Bi₂Se₃ by over half.", "The remaining notes are on the crystal's structure and ground state.", "r²SCAN+rVV10 puts Cu's and Ag's filled d levels too high, so such a compound's gap is typically 1 to 2 eV too narrow, and can close."], "values": {"sites": {"Na1": {"Vzz_1e21_V_per_m2": 0.22, "asymmetry": 0.0, "isotope": "23Na", "quadrupole_coupling_size_MHz": 0.544, "highest_NQR_line_MHz": 0.272}, "Na2": {"Vzz_1e21_V_per_m2": 0.23, "asymmetry": 0.0, "isotope": "23Na", "quadrupole_coupling_size_MHz": 0.572, "highest_NQR_line_MHz": 0.286}, "Ag": {"Vzz_1e21_V_per_m2": 0.45, "asymmetry": 0.0}, "In": {"Vzz_1e21_V_per_m2": -0.069, "asymmetry": 0.0, "isotope": "115In", "quadrupole_coupling_size_MHz": 1.28, "highest_NQR_line_MHz": 0.214}, "Br1": {"Vzz_1e21_V_per_m2": 27.7, "asymmetry": 0.27, "Vzz_axis": "towards a neighbouring In", "isotope": "79Br", "quadrupole_coupling_size_MHz": 207, "highest_NQR_line_MHz": 105}, "Br2": {"Vzz_1e21_V_per_m2": 25.2, "asymmetry": 0.31, "Vzz_axis": "towards a neighbouring In", "isotope": "79Br", "quadrupole_coupling_size_MHz": 188, "highest_NQR_line_MHz": 95.5}}}, "structure": {"cell": {"a": 7.16, "c": 19.015}, "sites": [["Na", "3a", 0, 0, 0], ["Na", "3a", 0, 0, 0.4907], ["Ag", "3a", 0, 0, 0.1964], ["In", "3a", 0, 0, 0.688], ["Br", "9b", 0.0037, 0.3745, 0.4323], ["Br", "9b", 0.0403, 0.6825, 0.2674]], "relaxed_in": "r²SCAN+rVV10", "starting_structure": "a calculated one from the Alexandria database"}, "ground_state": {"method": "r²SCAN+rVV10", "program": "dft", "energy_above_hull_meV_per_atom": 23, "magnetic_order": "none"}, "notes_on_the_results": {"notes": ["By Löwdin's projections, Br1's p orbital along the axis of Vzz holds 1.66 electrons, and the two across it 1.92 each on average; Br2's p orbital along the axis of Vzz holds 1.68 electrons, and the two across it 1.92 each on average. These counts move charge from anions to cations, so they compare only between sites with like neighbours, and to about 0.03 electron. In our tests such counts followed large changes of a gradient, but not always those of about 10%."]}, "run_times": {"this_property": ["r²SCAN+rVV10 single point with electric field gradients (10 atoms, 162 k-points): 42 s on 4 vCPUs (Intel Xeon).", "r²SCAN+rVV10 single point (10 atoms, 162 k-points): 54 s on 4 vCPUs (Intel Xeon).", "Together these used 6.4 vCPU-minutes."]}}